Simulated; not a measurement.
{"formula": "NiPd2Zn", "space_group": "I4/mmm", "property": "magnetic ground state among collinear orders", "method": {"name": "r²SCAN", "program": "dft", "known_error": "On metals of V to Ni other than oxides and halides in our tests, it told rightly whether a magnet has a net moment or is an antiferromagnet in 82 of 96, made strong magnets' net moments 14% too large on average, and gave moments to 13 of 22 that have no magnetic order. Its competing phases and elements may have used any of our builds. Put on one zero, their energies agreed within 0.13 meV per atom in nine of ten, but about one magnetic run in fifty ended in another state."}, "notes": ["The moments are spins alone, and a site's is that within a sphere whose radius is about 0.4 of its atom's shortest bond.", "Moments that are too large can reverse the polarisation's sign, as they do in iron.", "In our tests r²SCAN made most magnetic metals' net moments too large, a few by over half. A weak moment can be several times too large, and even a large one may not be real."], "caution": "Some of these results are doubtful; see the notes after them.", "structure": {"cell": {"a": 3.997, "c": 6.725}, "sites": [["Ni", "2a", 0, 0, 0], ["Pd", "4d", 0, 0.5, 0.25], ["Zn", "2b", 0, 0, 0.5]], "relaxed_in": "r²SCAN", "starting_structure": "a calculated one from the Alexandria database"}, "values": {"magnetic_order": "ferromagnetic", "kind_of_order_is_decided_in_this_method": false, "net_moment_μB_per_formula_unit": 1.07, "magnetisation_T": 0.23, "site_moments_μB": {"Ni": 0.91, "Pd": 0.12}, "spin_polarisation_at_fermi_level_percent": -75, "list_of_orders": [{"order": "spins opposed in all of the Ni–Ni pairs at 4.00 Å, half at 4.39 Å and all at 6.72 Å", "energy_meV_per_magnetic_atom": -9.6}, {"order": "parallel spins", "energy_meV_per_magnetic_atom": 0}, {"order": "spins opposed in half of the Ni–Ni pairs at 4.00 Å, half at 4.39 Å and all at 6.72 Å", "energy_meV_per_magnetic_atom": 11.4}, {"order": "spins opposed in all of the Ni–Ni pairs at 4.00 Å, half at 4.39 Å and none at 6.72 Å", "energy_meV_per_magnetic_atom": 15.5}]}, "ground_state": {"method": "r²SCAN", "program": "dft", "energy_above_hull_meV_per_atom": 77}, "notes_on_the_results": {"notes": ["By their coarse meshes of k-points, the list's energies can be several meV off.", "The polarisation is averaged over about 0.1 eV, and is negative since it favours the minority spin.", "The magnetic order is undecided, since the lowest states are too close to rank with confidence. One of them has opposed spins and no net moment, and the values are for another.", "This is the lowest state found from eight collinear starts. The list's distances and energies, per Ni, are from rougher runs with fewer k-points, on the structure relaxed from parallel spins. With the two compared states relaxed and with the full k-points, the best other state (spins opposed in half of the pairs at 4.00 Å, half at 4.39 Å and all at 6.72 Å) lies 3.2 meV per Ni higher. The list leaves out further states, from +17.0 up.", "By our own fit to the orders' energies, the Ni–Ni pairs at 4.00 Å favour opposed spins, yet this order has them parallel. So a non-collinear order, which this search leaves out, may be lower.", "The best other state, which lay at +11.4 meV per Ni in the rougher runs, has relaxed into a structure that differs from the ground state's by a strain of up to 4.0%. A start with parallel spins that is relaxed from there reaches no clearly lower form."]}}